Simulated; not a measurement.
{"formula": "Mo", "space_group": "Im-3m", "property": "the elastic constants, and the bulk, shear and Young's moduli", "method": {"name": "small strains, starting from the crystal as relaxed in revTPSS", "program": "VASP 6.6.1", "run_in": "revTPSS", "as_run": ["VASP strained the relaxed crystal, in revTPSS."], "in_general": "The cell is strained slightly along each independent direction, its atoms are relaxed, and the elastic constants are read from the stresses, in the ground state's own method and magnetic order. The moduli are Hill's means for a dense polycrystal at 0 K. They say how a perfect crystal gives at first, and nothing of when it yields or breaks. Our DFT code, VASP or ABINIT gives the forces and stresses, and our own scripts fit the constants to them. Outside our DFT code they also relax the atoms, and they correct VASP's stress for its cutoff."}, "notes": ["VASP strained the relaxed crystal, in revTPSS."], "values": {"bulk_modulus_in_GPa": 282, "shear_modulus_in_GPa": 132, "Young's_modulus_in_GPa": 342}, "structure": {"cell": {"a": 3.138}, "sites": [["Mo", "2a", 0, 0, 0]], "relaxed_in": "revTPSS", "starting_structure": "a measured one from the Crystallography Open Database"}, "notes_on_the_results": {"notes": ["Elastic constants in GPa (atoms relaxed under strains of about 2%): C₁₁ = 499, C₁₂ = 173, C₄₄ = 114.", "A polycrystal, by Hill's mean: bulk modulus 282 GPa, shear modulus 132 GPa, Young's modulus 342 GPa, Poisson's ratio 0.30."]}, "run_times": {"this_calculation": ["The learned potential PET-OMat, finite-difference Hessian to precondition DFT's relaxation, 2 runs (1 atom): 1 s each on 4 vCPUs (AMD EPYC).", "VASP, revTPSS relaxation in a fixed cell for the elastic constants, 2 runs (1 atom, 30×30×30 k-mesh, 1 step): 2.4 to 3.3 min each on 16 vCPUs.", "Together these used 91 vCPU-minutes."]}}